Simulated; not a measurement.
{"step": "SiHCl3* → SiHCl2* + Cl*", "covered_by": "iPr-dad*, 1 in the cell, or 0.6 a nm²", "abbreviations": {"iPr-dad": "1,4-diisopropyl-1,4-diazabutadiene, C8H16N2"}, "face": "CoSi(100)", "about": "Part of a network of reactions for the thermal atomic layer deposition of CoSi on itself. The slab was cut from the crystal at rev-vdW-DF2's lattice (a = 4.419 Å), and is 7.5 Å thick, with its lowest 50% of atoms held and Co and Si outermost. In rev-vdW-DF2 it had the lowest surface energy, by only 1 to 3%, of 29 endings of 6 low-index faces that aren't polar, each in its smallest cell, at chemical potentials midway between those of the film's equilibria with its two neighbouring solids. In rev-vdW-DF2's tests of this slab with Cl, CO and an adatom, a finer k-mesh than the energies' moved an energy of adsorption by up to 0.008 eV (0.5%), a wider cell (where the site was the same) by 0.005 eV (0.3%), and more held layers by 0.01 eV (0.7%), where the percentages are of those energies' mean size. The clean slab has no moment in rev-vdW-DF2, but r²SCAN+rVV10 has a magnetic state that is 20 meV an atom lower, which isn't used.", "method": "Plane-wave PAW DFT in our DFT code. rev-vdW-DF2 made the structures and vibrations, from starts that learned potentials proposed, and r²SCAN+rVV10, optB88-vdW and RPBE are single points on those structures. optB88-vdW is close kin to rev-vdW-DF2, so their agreement shows little. RPBE has no dispersion, so it binds large fragments too weakly, to the slab and to each other. A star marks what is adsorbed. Energies are electronic, with no zero-point energy unless they say so. PET-MAD ran with D3 dispersion. The slab is Co64Si64, with its lowest 64 atoms held, in a cell of 1.56 nm² by 25 Å, with a dipole correction. Its k-mesh is 2×2 shifted for structures and 2×2 shifted for energies, which are extrapolated from a Gaussian smearing of 0.2 eV. Each energy had a search for lower electronic states. rev-vdW-DF2's also tested for a magnet, and the other methods have spin only where it found one. In a bond or a structure the slab's atoms are marked (s) and the layer's (l), and z is from the slab's highest atom under the layer alone. Atoms count as bonded within 1.22 times the sum of their covalent radii plus 0.1 Å, and hollows of different stacking aren't told apart. Wavenumbers are with the slab held still, so by the reduced mass the stretch of a bond to one of its atoms is too low, by up to about half where that atom is much the lighter. The layer is held still too, so the stretch of a heavy atom's bond to one of its light atoms can be several times too low. The layer's copies are spectators, and whatever the equation names is added to them. Every structure has that same count, which stay whole on the slab but are arranged anew, and its energy is taken against the layer alone, as its own search arranged it, which needn't be the lowest way. What is added can squeeze the spectators into the rest of a small cell, which can cost more than on a wide face at this coverage. Only a metal atom that is added, bare or in a complex, may bond to spectators, and not if one of its ligands is their like. Any other bond to one counts as another species, and so as another step. Whether such a layer would form, or last at a process's temperature, isn't tested here. Each reactant and product is at its lowest found, in a cell of its own with the whole layer. But SiHCl3* was sought by landing the free molecule, so a lower form may lie behind a barrier. A path may pass through such a form, and the values still count from the given one.", "the_layer_alone_in_rev-vdW-DF2": {"copies_by_their_bonds": {"C to 1 Co; C to 1 Co and 1 Si; N to 1 Co and 1 Si; N to 1 Si": 1}}, "search": "The learned potential PET-MAD began 18 scans and 40 guesses with the bonds half made, tried tops in 144 further arrangements of the spectators, and refined the lowest. DFT tried 2 of its lowest paths, and a lower one may exist. Moves between sites, of the spectators too, are taken to be faster than the step.", "known_errors": ["Against 15 barriers of small molecules on Ru, Rh, Ir and NiAl, derived from measurements (three are those of functionals that match molecular beams, one of them RPBE), the mean absolute error was 0.41 eV (46% of the mean size) in rev-vdW-DF2, 0.50 (55%) in r²SCAN+rVV10, 0.35 (39%) in optB88-vdW and 0.16 (18%) in RPBE. On average rev-vdW-DF2 put the 7 from the gas 0.56 eV (77%) too low, the 5 splittings on the surface 0.29 eV (31%) too low and the 3 recombinations 0.28 eV (22%) too high. In rev-vdW-DF2, 29 differences between them of over 0.2 eV (0.87 on average) were 58% off, and 86% had the right sign. So rev-vdW-DF2 missed our pass mark (0.2 eV and 25%, with differences under 50% off and 85% right in sign). RPBE met it. Trends between faces are barely tested. No measured case had a halogen, a precursor or a large ligand, or was on Mo or a silicide.", "That check is of clean faces. Among spectators only two values were checked, water's binding among O on Ru and CO's barrier to burning among O on Rh (with 0.44 of a layer, against the measured 0.5), and the mean absolute error was 0.18 eV (20% of the mean size) in rev-vdW-DF2, 0.33 (37%) in r²SCAN+rVV10, 0.18 (21%) in optB88-vdW and 0.27 (30%) in RPBE. These are too few for a pass.", "A lower arrangement may exist. A fragment that is no step's reactant has seldom had such a start.", "Of 161 random states and tops on covered faces, a search twice as long from another seed found one lower by over 0.1 eV for 29 (18%), by 1.12 eV at most, and only a higher one for 25. It found one for 1 of the 2 that had none.", "In 14 random cases with no spin in the narrower cells, VASP's r²SCAN+rVV10 gave the saddles' heights over their two ends within 0.008 eV of this program's on average (1.0% of their mean size), and 0.04 eV at worst."], "outcome": "The top is a saddle that was converged on DFT's forces, with a negative curvature along its mode. DFT relaxations from its two sides gave the structures before and after it. Those could stop at 0.05 eV/Å, so either may be a shelf and no true minimum.", "top_above_the_reactants_eV": {"covered": {"rev-vdW-DF2": 0.47, "r²SCAN+rVV10": 0.51, "optB88-vdW": 0.52, "RPBE": 0.59, "range": "0.12 eV, 23% of their mean size (0.05 eV without RPBE)"}}, "top_above_the_free_molecule_eV": {"covered": {"rev-vdW-DF2": -1.35, "r²SCAN+rVV10": -1.52, "optB88-vdW": -1.3, "RPBE": 0.01, "range": "1.53 eV, 146% of their mean size (0.22 eV without RPBE)", "signs": "too near zero to tell"}, "clean": {"r²SCAN+rVV10": -1.27, "optB88-vdW": -0.98, "RPBE": 0.11}}, "top_above_the_products_eV": {"covered": {"rev-vdW-DF2": 0.82, "r²SCAN+rVV10": 0.96, "optB88-vdW": 0.75, "RPBE": 0.6, "range": "0.36 eV, 46% of their mean size (0.21 eV without RPBE)"}, "clean": {"r²SCAN+rVV10": 0.88, "optB88-vdW": 0.73}}, "reaction_energy_eV": {"covered": {"rev-vdW-DF2": -0.35, "r²SCAN+rVV10": -0.44, "optB88-vdW": -0.24, "RPBE": -0.01, "range": "0.43 eV, 165% of their mean size (0.20 eV without RPBE)", "signs": "too near zero to tell"}}, "rise_of_the_top_from_the_clean_face_eV": {"r²SCAN+rVV10": -0.25, "optB88-vdW": -0.32, "RPBE": -0.1, "signs": "agree"}, "entrance": "PET-MAD pressed the molecule through the layer onto the slab and lifted it off in several ways, and DFT relaxed only the highest point of the lowest one or two, with the height of its centre held and springs that keep its bonds from stretching far, which can raise it. A point whose layer then moved by over 0.8 Å is passed over, so the easiest way in may be lower. It lay 6.4 Å from the slab, and at -0.16 eV against the free molecule in rev-vdW-DF2. So no clear barrier over the gas was seen, but the potential may hide one further in. The layer moved by up to 0.3 Å in that relaxation, so a point further in may lie higher.", "rates": {"about": "By transition-state theory, at kT/h over the highest in free energy of the top and the two sides, with no tunnelling, diffusion or count of equivalent paths. Where two fragments meet, a constant is per site, and is to be multiplied by both coverages. The adsorbate's atoms vibrate harmonically on a rigid slab, with imaginary modes and those under 50 cm⁻¹ raised to that, which understates the entropy of what is loosely bound. They leave out the layer's own vibrations and the entropy of its arrangements.", "°C": [200, 300, 400], "forward": {"rev-vdW-DF2_zero_point_change_to_the_top_eV": -0.03, "rev-vdW-DF2_prefactor_over_the_top_at_300_°C_per_s": "5.7e+12", "log10_rate_constant_per_s": {"rev-vdW-DF2": [8.0, 8.9, 9.5], "r²SCAN+rVV10": [7.6, 8.5, 9.2], "optB88-vdW": [7.6, 8.5, 9.2], "RPBE": [6.7, 7.8, 8.6], "range": [1.3, 1.1, 0.9], "range_without_RPBE": [0.4, 0.4, 0.3]}}, "backward": {"rev-vdW-DF2_zero_point_change_to_the_top_eV": 0.0, "rev-vdW-DF2_prefactor_over_the_top_at_300_°C_per_s": "3.5e+12", "log10_rate_constant_per_s": {"rev-vdW-DF2": [3.8, 5.3, 6.4], "r²SCAN+rVV10": [2.4, 4.2, 5.4], "optB88-vdW": [4.6, 6.0, 7.0], "RPBE": [6.2, 7.3, 8.1], "range": [3.8, 3.1, 2.7], "range_without_RPBE": [2.2, 1.8, 1.6]}}, "from_the_gas": {"about": "Of an ideal gas that is trapped at every collision, and then either leaves or takes this step, on 15 sites a nm². It assumes a free way to where the path begins, which may be a ready hole in the layer, so the real chance may be orders of magnitude lower.", "collisions_per_site_and_s_at_10_Pa": [6900.0, 6300.0, 5800.0], "log10_chance_per_collision_if_the_way_in_is_free": {"rev-vdW-DF2": [0.0, 0.0, 0.0], "r²SCAN+rVV10": [0.0, 0.0, 0.0], "optB88-vdW": [0.0, 0.0, 0.0], "RPBE": [-4.5, -4.3, -4.2], "range": [4.5, 4.3, 4.2], "range_without_RPBE": [0.0, 0.0, 0.0]}}}, "in_rev-vdW-DF2": {"apart": {"SiHCl3*": "Si to 1 Co; H to 1 Co; Cl to 1 Co", "Cl*": "Cl to 1 Co", "SiHCl2*": "Si to 2 Co and 2 Si; H to 1 Co; Cl to 1 Co"}, "along_the_path": {"before": {"eV_against_the_top_on_the_structures_mesh": -0.48, "parting_Cl1–Si2_Å": 2.12, "bonded": "Si to 1 Co; H to 1 Co; Cl to 1 Co"}, "top": {"eV_against_the_top_on_the_structures_mesh": 0.0, "parting_Cl1–Si2_Å": 2.82, "bonded": "Cl to 1 Si; Si to 1 Co and 2 Si; H to 1 Co; Cl to 1 Co"}, "after": {"eV_against_the_top_on_the_structures_mesh": -0.39, "parting_Cl1–Si2_Å": 4.17, "bonded": "Cl to 1 Co and 1 Si; Si to 1 Co and 2 Si; H to 1 Co; Cl to 1 Co"}}, "at_the_top": {"bonds_to_the_slab_Å": {"Cl1–Si(s)": [2.26], "Si2–Co(s)": [2.13], "Si2–Si(s)": [2.68, 2.88], "H3–Co(s)": [1.5], "Cl4–Co(s)": [2.38]}, "own_bonds_Å": {"Si2–Cl4": 2.21, "Si2–Cl5": 2.08}, "bader_charge_e": -0.67, "bader_charges_e": {"Cl1": -0.69, "Si2": 1.58, "H3": -0.18, "Cl4": -0.66, "Cl5": -0.72}, "work_function_eV": {"the_layer_alone": 3.91, "with_it": 4.2}, "moment_of_the_cell_μB": {"the_layer_alone": 0.19, "with_it": 0.32}, "wavenumbers_cm-1": "151i 58 75 87 113 141 155 186 223 235 373 423 527 537 1935", "to_the_nearest_spectators_Å": ["H3–H(l) 2.09"], "structure_Å": "Cl1 0.00 0.00 2.26; Si2 1.95 -1.99 1.79; H3 2.83 -0.23 1.31; Cl4 0.31 -3.42 2.15; Cl5 2.74 -1.96 3.71; Si(s) 0.36 0.10 0.03; Si(s) 0.90 -2.41 -0.86; Si(s) 3.61 -3.10 0.01; Co(s) 2.55 -0.95 0.02; Co(s) -0.52 -4.00 0.00; H(l) 4.75 -0.40 2.13"}}, "notes": ["Some of the clean face's values are from a cell of another width."], "doubts": ["Some of these results are doubtful; see the notes after them."], "notes_on_the_results": {"doubts": ["SiHCl3* has a moment, but r²SCAN+rVV10 would make the whole slab a magnet. So that method ran without spin, and its energy includes rev-vdW-DF2's change with spin, of -0.00 eV.", "Cl* has a moment, but r²SCAN+rVV10 would make the whole slab a magnet. So that method ran without spin, and its energy includes rev-vdW-DF2's change with spin, of -0.00 eV.", "The top has a moment, but r²SCAN+rVV10 would make the whole slab a magnet. So that method ran without spin, and its energy includes rev-vdW-DF2's change with spin, of -0.00 eV.", "The layer alone has a moment, but r²SCAN+rVV10 would make the whole slab a magnet. So that method ran without spin, and its energy includes rev-vdW-DF2's change with spin, of -0.00 eV."]}, "run_times": ["a search for a fragment's layers with the learned potential PET-MAD (284 atoms): 8,229 s on 16 vCPUs (AMD EPYC).", "anneals by molecular dynamics, and relaxations with a learned potential, and not DFT (154 atoms): 117 s on one shared H100.", "relaxations with a learned potential, and not DFT (154 atoms): 3 s on one shared H100.", "rev-vdW-DF2 relaxation of a slab in our DFT code, 5 runs (154 atoms): 309 to 691 s each on 16 vCPUs (AMD EPYC).", "rev-vdW-DF2 single point on a slab in our DFT code, with a search for lower electronic states, 5 runs (154 to 159 atoms): 62 to 3,232 s each on 16 vCPUs (AMD EPYC, Intel Xeon).", "a search for a fragment's poses with the learned potential PET-MAD (133 atoms): 1,006 s on 16 vCPUs (AMD EPYC).", "a search for a step's saddles with the learned potential PET-MAD, 2 runs (133 to 159 atoms): 2,263 to 6,443 s each on 16 vCPUs (AMD EPYC, Intel Xeon).", "a search for a fragment's poses among spectators with the learned potential PET-MAD (159 atoms): 1,550 s on 16 vCPUs (Intel Xeon).", "rev-vdW-DF2 search for a saddle and its ends in our DFT code, with the learned potential PET-MAD choosing the steps (159 atoms): 1,152 s on 16 vCPUs (AMD EPYC).", "r²SCAN+rVV10 single point on a slab in our DFT code, with a search for lower electronic states, 2 runs (154 to 159 atoms): 317 to 732 s each on 16 vCPUs (Intel Xeon).", "optB88-vdW single point on a slab in our DFT code, with a search for lower electronic states, 2 runs (154 to 159 atoms): 1,054 to 1,279 s each on 16 vCPUs (Intel Xeon).", "RPBE single point on a slab in our DFT code, with a search for lower electronic states, 2 runs (154 to 159 atoms): 1,399 to 1,480 s each on 16 vCPUs (Intel Xeon).", "rev-vdW-DF2 force constants of an adsorbate by finite differences in our DFT code (159 atoms): 1,134 s on 16 vCPUs (Intel Xeon)."]}